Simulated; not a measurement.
{"material": "monolayer SnSe₂ on graphite", "family": "contacts to monolayer semiconductors", "design": {"channel": "SnSe2", "contact": "graphite", "face": null}, "system": "monolayer SnSe₂ on graphite", "channel": "SnSe₂", "contact": "graphite", "contact_structure": "Bernal", "contact_face": "(0001)", "method": "One unstrained sheet on a slab of the contact, relaxed in r²SCAN+rVV10 by our DFT code, with 0.1 eV of Gaussian smearing, from a structure that the learned potential PET-MAD had chosen and relaxed. The free sheet's HSE06 band edges, with spin–orbit shifts from r²SCAN in VASP, are placed by the electrostatic potential at the sheet's innermost atoms. The values are the cells' weighted mean.", "check_against_measurements": {"summary": "Against published spectra of 18 monolayers on clean conductors (such as those of Bruix et al.), hole barriers were 0.20 eV off (root mean square, and 0.64 at worst), and the change from one channel to another 0.13 eV off, while three monolayer transistors' electron barriers (Xing et al. and Liu et al.) were 0.16 to 0.63 eV under the calculated ones. The change from one contact to another is much less sure: in those spectra it was 0.23 eV off, no better than predicting no change (0.20), and in devices, mostly of thicker flakes that were calculated as one sheet, it was 0.34 eV off against 0.42, a gain that rests on one laboratory's series, with only 5 of 14 large calculated changes measured at half their size or more. One more measured contact gave no result, as its relaxation didn't settle. A later comparison, with one spectrum each of MoSSe, WSSe, PtTe₂, phosphorene, arsenene and PbI₂ (such as that of Sakano et al.), was worse: their hole barriers were 0.38 eV off (0.73 for phosphorene), and a change of channel 0.41 eV, against 0.73 for predicting none. Beyond those, only the dichalcogenides of Mo and W, PtSe₂, InSe and GaSe were compared. The other properties, the metallic compounds and most of the other contacts weren't.", "properties": {"electron barrier": {"bar": "missed, with an error of 0.23 eV in a change of contact in spectra, against 0.20 for predicting no change, though it met the bar in devices and, over all the spectra, for a change of channel", "least_change_taken_as_resolved": "0.45 eV"}, "hole barrier": {"bar": "missed, with an error of 0.23 eV in a change of contact in spectra, against 0.20 for predicting no change, though it met the bar in devices and, over all the spectra, for a change of channel", "least_change_taken_as_resolved": "0.45 eV"}}, "failed": {"a barrier's change between two contacts, against spectra": "an error in a change of 0.23 eV, against a bar of 0.40 and 0.20 for predicting no change, though it beat that against devices"}}, "limits": "This is an ideal, clean and static contact to an undoped sheet, unlike a metal that is evaporated straight onto one. The free sheet's edges are moved rigidly, which leaves out the contact's screening of the gap and the mixing of their states. Barriers read from transistors can be far lower. Only pure Fe, Co and Ni have spin, and no charge density wave is looked for, though a contact's free top layer can relax into one. The sheet can shift one thin slab's work function by up to about 0.3 eV.", "definitions": "The electron barrier is the sheet's conduction edge less the Fermi level, and the hole barrier the Fermi level less its valence edge. The spacing is between the two facing planes of atoms. The work of separation parts the two without letting either relax.", "free_sheet": {"structure": "1T", "lattice_A": [3.816, 3.816], "ionisation_energy_eV": 6.482, "electron_affinity_eV": 5.047}, "values": {"electron_barrier_eV": 0.208, "hole_barrier_eV": 1.227, "work_function_of_slab_underside_eV": 4.475, "vacuum_level_change_on_adding_sheet_eV": 0.782, "rigid_work_of_separation_J_per_m2": 0.285, "spacing_between_outer_planes_A": 3.477}, "cells": [{"contact_thickness": "3 layers", "contact_strains": [0.0176, 0.0176], "area_A2": 37.84, "weight": 1, "values": {"electron_barrier_eV": 0.208, "hole_barrier_eV": 1.227, "work_function_of_slab_underside_eV": 4.475, "vacuum_level_change_on_adding_sheet_eV": 0.782, "rigid_work_of_separation_J_per_m2": 0.285, "spacing_between_outer_planes_A": 3.477}, "largest_force_eV_per_A": 0.004, "structure_from_learned_potential": {"cell_A": [[0.0, 6.61, 0.0], [-5.724, -3.305, 0.0], [0.0, 0.0, 28.053]], "symbols": ["Sn", "Se", "Se", "Sn", "Se", "Se", "Sn", "Se", "Se", "C", "C", "C", "C", "C", "C", "C", "C", "C", "C", "C", "C", "C", "C", "C", "C", "C", "C", "C", "C", "C", "C", "C", "C", "C", "C", "C", "C", "C", "C", "C", "C", "C", "C", "C", "C", "C", "C", "C", "C", "C", "C"], "positions_A": [[-6.279, 1.317, 19.486], [-6.281, 3.52, 21.052], [-4.373, 2.42, 17.897], [-2.462, 1.314, 19.476], [-2.465, 3.516, 21.052], [-0.551, 2.424, 17.9], [-4.368, 4.621, 19.481], [-4.369, 6.823, 21.053], [-2.462, 5.722, 17.89], [0.065, 0.024, 14.306], [-0.754, 2.384, 14.304], [-2.389, 0.496, 14.311], [-4.024, -1.393, 14.311], [-1.571, 4.745, 14.31], [-3.206, 2.857, 14.306], [-4.842, 0.968, 14.308], [-4.57, 2.384, 14.304], [-5.387, -1.865, 14.306], [-1.298, -0.448, 14.311], [-2.934, 4.273, 14.31], [-0.481, 3.801, 14.308], [-2.116, 1.912, 14.308], [-3.752, 0.024, 14.312], [0.0, 0.0, 10.712], [-0.818, 2.361, 10.712], [-2.453, 0.472, 10.712], [-4.089, -1.416, 10.712], [-1.636, 4.721, 10.712], [-3.271, 2.833, 10.712], [-4.906, 0.944, 10.712], [-0.273, 5.193, 10.712], [-1.09, 0.944, 10.712], [-2.726, -0.944, 10.712], [-4.361, 3.777, 10.712], [-1.908, 3.305, 10.712], [-3.544, 1.416, 10.712], [-5.179, -0.472, 10.712], [0.0, 0.0, 7.0], [-0.818, 2.361, 7.0], [-2.453, 0.472, 7.0], [-4.089, -1.416, 7.0], [-1.636, 4.721, 7.0], [-3.271, 2.833, 7.0], [-4.906, 0.944, 7.0], [-4.634, 2.361, 7.0], [-5.452, -1.888, 7.0], [-1.363, -0.472, 7.0], [-2.998, 4.249, 7.0], [-0.545, 3.777, 7.0], [-2.181, 1.888, 7.0], [-3.816, 0.0, 7.0]]}, "structure_after_dft": {"cell_A": [[0.0, 6.61, 0.0], [-5.724, -3.305, 0.0], [0.0, 0.0, 28.053]], "symbols": ["Sn", "Se", "Se", "Sn", "Se", "Se", "Sn", "Se", "Se", "C", "C", "C", "C", "C", "C", "C", "C", "C", "C", "C", "C", "C", "C", "C", "C", "C", "C", "C", "C", "C", "C", "C", "C", "C", "C", "C", "C", "C", "C", "C", "C", "C", "C", "C", "C", "C", "C", "C", "C", "C", "C"], "positions_A": [[-6.268, 1.32, 19.166], [-6.268, 3.523, 20.742], [-4.359, 2.423, 17.584], [-2.452, 1.32, 19.167], [-2.45, 3.524, 20.742], [-0.542, 2.422, 17.584], [-4.359, 4.626, 19.168], [-4.36, 6.83, 20.743], [-2.453, 5.727, 17.582], [0.042, 0.016, 14.103], [-0.775, 2.377, 14.1], [-2.411, 0.488, 14.11], [-4.047, -1.4, 14.112], [-1.593, 4.737, 14.108], [-3.229, 2.849, 14.103], [-4.864, 0.96, 14.105], [-4.592, 2.377, 14.1], [-5.41, -1.872, 14.105], [-1.32, -0.456, 14.108], [-2.956, 4.265, 14.11], [-0.503, 3.793, 14.104], [-2.138, 1.905, 14.104], [-3.774, 0.016, 14.112], [0.0, 0.0, 10.74], [-0.818, 2.361, 10.74], [-2.453, 0.472, 10.74], [-4.089, -1.416, 10.74], [-1.636, 4.721, 10.74], [-3.271, 2.833, 10.74], [-4.906, 0.944, 10.74], [-0.273, 5.193, 10.74], [-1.09, 0.944, 10.74], [-2.726, -0.944, 10.74], [-4.361, 3.777, 10.74], [-1.908, 3.305, 10.74], [-3.544, 1.416, 10.74], [-5.179, -0.472, 10.74], [0.0, 0.0, 7.369], [-0.818, 2.361, 7.369], [-2.453, 0.472, 7.369], [-4.089, -1.416, 7.369], [-1.636, 4.721, 7.369], [-3.271, 2.833, 7.369], [-4.906, 0.944, 7.369], [-4.634, 2.361, 7.369], [-5.452, -1.888, 7.369], [-1.363, -0.472, 7.369], [-2.998, 4.249, 7.369], [-0.545, 3.777, 7.369], [-2.181, 1.888, 7.369], [-3.816, 0.0, 7.369]]}}], "notes_on_the_results": {"notes": ["in the slab's own method the sheet's conduction edge lies at +0.02 eV from the Fermi level, so with 0.1 eV of smearing electrons enter that band and hold the Fermi level there; the electron barrier uses HSE06's edge with its spin–orbit shift, which lies at +0.19 eV from that one"]}, "run_times": ["starting structure from the learned potential PET-MAD (51 atoms): 45 s on 16 vCPUs (AMD EPYC).", "r²SCAN+rVV10 relaxation in our DFT code (51 atoms): 202 s on 16 vCPUs (AMD EPYC).", "r²SCAN+rVV10 single point in our DFT code (51 atoms): 56 s on 16 vCPUs (Intel Xeon).", "r²SCAN+rVV10 single points on the whole and its two parts in our DFT code (51 atoms): 132 s on 16 vCPUs (Intel Xeon)."]}